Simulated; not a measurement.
{"material": "amorphous Ta₅₀Nb₃₀Bi₂₀ oxide", "nominal_atomic_percent": {"Bi": 6.06, "Nb": 9.09, "O": 69.7, "Ta": 15.15}, "how_its_cells_were_made": "The learned potential PET-MAD-S 1.6 cooled 6 melts of about 99 atoms (starting temperature 4200 to 4400 K) at 92 to 96 K/ps, with its pressure corrected to DFT's, to 45% of their starting temperature, and then to 300 K in a few ps. VASP, in r²SCAN+rVV10 without spin, then relaxed each glass's atoms and volume at 0 K. Springs kept the hot anions from pairing. So fast a quench leaves more disorder than a real glass has, and the composition may really crystallise or unmix.", "cell": "Number 1 of 6. One cell's values scatter about the glass's.", "atoms_in_the_cell": {"Bi": 6, "Nb": 9, "O": 69, "Ta": 15}, "structure": {"method": "A learned potential's quench, last relaxed in r²SCAN+rVV10 by our DFT code.", "cubic_cell_side_angstrom": 11.344, "positions_angstrom": {"Bi": [[0.57, 2.03, 2.24], [9.69, 7.19, 3.93], [6.47, 10.18, 9.75], [1.78, 4.96, 10.99], [9.62, 0.65, 9.2], [8.7, 7.41, 9.22]], "Nb": [[9.86, 4.13, 11.14], [1.15, 7.69, 2.19], [6.84, 4.32, 9.3], [1.23, 10.41, 10.82], [3.73, 3.26, 2.8], [1.01, 2.02, 7.2], [3.55, 1.48, 10.97], [10.33, 10.5, 1.76], [4.38, 10.68, 1.76]], "O": [[9.71, 9.76, 6.19], [8.73, 4.69, 1.14], [2.41, 3.44, 7.88], [11.17, 5.29, 10.31], [4.67, 7.01, 1.93], [0.12, 3.53, 0.82], [5.01, 4.61, 8.9], [1.77, 10.02, 5.5], [7.27, 2.45, 1.8], [1.95, 0.73, 10.22], [7.7, 9.24, 4.68], [4.87, 2.65, 4.03], [4.01, 9.62, 8.38], [4.31, 6.98, 7.62], [9.29, 2.31, 10.93], [4.15, 5.0, 3.79], [11.32, 8.52, 4.24], [2.67, 2.13, 1.51], [8.25, 9.55, 8.51], [7.32, 11.15, 2.14], [9.2, 9.24, 2.58], [9.28, 10.7, 0.26], [5.59, 6.69, 4.7], [5.76, 9.46, 0.99], [1.92, 3.73, 3.45], [2.24, 5.59, 6.3], [8.64, 4.99, 9.79], [6.64, 8.55, 6.76], [10.88, 6.74, 2.27], [5.07, 1.82, 7.03], [1.91, 6.82, 0.8], [10.92, 5.62, 4.86], [4.95, 0.94, 1.04], [3.42, 3.12, 10.42], [3.69, 8.11, 5.19], [0.39, 9.19, 1.11], [3.26, 11.24, 3.21], [0.77, 3.28, 5.8], [7.2, 7.68, 2.2], [2.5, 0.8, 7.51], [4.69, 7.79, 10.51], [4.8, 4.77, 6.35], [7.52, 8.11, 10.77], [6.33, 11.09, 7.75], [11.24, 10.43, 9.61], [4.6, 0.63, 9.58], [7.08, 0.22, 5.4], [7.07, 3.0, 5.35], [9.69, 1.09, 1.97], [11.13, 2.2, 8.54], [7.37, 2.99, 8.13], [0.55, 0.25, 0.95], [6.44, 5.73, 0.07], [2.0, 6.36, 3.61], [3.14, 10.41, 0.46], [2.6, 6.1, 9.18], [4.81, 3.98, 1.45], [6.97, 6.39, 8.39], [11.05, 11.14, 3.59], [8.6, 0.68, 7.24], [5.24, 9.65, 3.45], [2.78, 8.64, 2.91], [6.81, 4.85, 3.1], [0.13, 0.6, 6.25], [7.39, 0.57, 10.48], [7.24, 5.51, 5.93], [4.4, 10.78, 5.91], [1.96, 8.76, 9.99], [6.63, 3.3, 10.81]], "Ta": [[7.13, 9.43, 2.94], [5.99, 4.52, 4.79], [6.06, 7.49, 0.64], [1.25, 4.92, 4.89], [8.11, 1.04, 0.88], [3.43, 9.89, 4.63], [6.76, 4.2, 1.31], [3.46, 8.0, 9.18], [11.26, 10.3, 5.2], [7.82, 10.17, 6.49], [4.25, 0.19, 7.68], [3.46, 4.94, 7.76], [3.91, 6.95, 3.65], [6.01, 6.83, 6.69], [6.93, 1.7, 6.67]]}}, "density": {"method": "The volume that VASP's r²SCAN+rVV10 gave after the learned potential's quench.", "known_error": "It was 4% from the measured density (root mean square) in 45 oxide glasses and dense films.", "g_per_cm3": 6.72}, "thermal_conductivity": {"method": "Calculated by the harmonic theory of Allen and Feldman, in r²SCAN+rVV10 without spin, by our plane-wave PAW DFT code. That relaxed the cell's atoms again at its volume, to 0.003 eV/Å, and found its force constants by perturbation theory, at 500 eV and Γ. They were interpolated to 4×4×4 wavevectors, with the long-ranged forces of the Born charges. A mode's diffusivity sums its couplings to the others by the heat flux, and we gave that sum's delta function a Gaussian's standard deviation of 1.1 meV, which is four spacings of the lower half of the modes. The modes have Bose–Einstein statistics, and the structure is frozen at every temperature. Anharmonicity, the long free paths of sound waves, any electrons' heat and a film's interfaces are left out.", "known_error": "It usually reads low, and it failed its check on films. For about 55 bulk oxide glasses at room temperature, it gave a median 0.8 of the measured value, and 0.65 to 1.1 for eight in ten. About a quarter of those were measured as diffusivities, which we multiplied by our own heat capacities. For 19 oxide and nitride films the median was 0.8 too, but that range was 0.5 to 1.6, and it predicted the changes between one laboratory's films no better than assuming none. In–Zn and In–Ga–Zn oxides read 0.45 to 0.75, and no oxide of Hf or Zr could be checked. Other temperatures are nearly unchecked, and the cold values can be much lower still, as Si₃N₄'s was at 100 K.", "at_300_k_w_per_m_k": 0.65, "along_x_y_and_z_at_300_k_w_per_m_k": [0.632, 0.673, 0.645], "by_temperature_w_per_m_k": {"100 K": 0.335, "150 K": 0.453, "200 K": 0.539, "250 K": 0.603, "300 K": 0.65, "400 K": 0.712, "500 K": 0.747, "600 K": 0.769}}, "dielectric_response": {"method": "Perturbation theory in r²SCAN+rVV10 by our DFT code, on a shifted 2×2×2 mesh, with the ions' part from the harmonic modes at Γ. One soft mode can dominate that part in a cell.", "known_error": "These weren't themselves checked against measurements. In 356 oxide cells both constants were a median 2% above those of a method in VASP, whose static constant erred by about 25% against measured oxides. That one was 1.6 to 1.8 times too high for five of nine films with much La or Zr, and only 0.4 to 0.6 of the four highest measured constants, those of Nb₂O₅, SrTa₂O₆, LaLuO₃ and a bismuth borate.", "electronic_dielectric_constant": 4.49, "static_dielectric_constant": 25.5, "mean_born_charges_e": {"Bi": 4.29, "Nb": 5.77, "O": -2.55, "Ta": 6.53}}, "run_times": ["r²SCAN+rVV10 relaxation, perturbation theory with a field and Allen–Feldman sums in our DFT code (99 atoms): 617 s on 16 vCPUs (AMD EPYC)."]}